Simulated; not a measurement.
{"formula": "HfSiO4", "space_group": "I4_1/amd", "property": "a dopant's or impurity's charge states, levels and formation energy", "of": {"defect": "P on O's site"}, "series": ["Guests on O's site in HfSiO4 (I4_1/amd)", "P on O's site in different crystals"], "results": {"r²SCAN": {"method": {"name": "r²SCAN supercell at one k-point, searched from several starting structures in PBEsol, corrected for its size, and set against HSE06's band edges, with the energies of the states that are stable or nearly so from a larger supercell of 252 atoms", "program": "VASP 6.6.1 for the supercells and the alignment of the band edges, and our DFT code for the host's permittivities, gap in HSE06 and competing phases, with our own scripts for the search, the relaxations and the size correction", "known_error": "As it's run here, 23 levels of single acceptors were 0.20 eV from measured ones on average, or 48% of their mean depth, and mostly too deep. It gave no value for 1 more, which may be the harder ones. The tests of the method as it's run here weren't blind: the calculation, and our rules for which values count, were refined after results on those cases had been seen, though nothing was fitted to them. With earlier builds and no larger supercell, a blind test missed our pass mark on 15 acceptors, whose depths were 0.20 eV from measured ones on average (75% of the mean depth), and mostly too large. Formation energies were checked only for 8 interstitial 3d metals in Si, and were 0.43 eV (16%) from measured ones on average, and mostly too low.", "formation_energies": "They are VASP's, all lowered by 0.01 eV, which is our DFT code's difference from it on single points at a charge of 0, each with its own elements. That is because VASP's PAW files here are lighter. At a charge of +7 the shifted energy still lies about 0.29 eV above our DFT code's."}, "values": {"host_band_gap_in_HSE06_eV": 7.25, "stable_charges": [7, 5, 3, 1, 0, -1], "transition_levels": [{"charges": "+7/+5", "above_valence_band_eV": 1.26, "below_conduction_band_eV": 5.98}, {"charges": "+5/+3", "above_valence_band_eV": 2.74, "below_conduction_band_eV": 4.5}, {"charges": "+3/+1", "above_valence_band_eV": 2.79, "below_conduction_band_eV": 4.46}, {"charges": "+1/0", "above_valence_band_eV": 3.25, "below_conduction_band_eV": 3.99}, {"charges": "0/-1", "above_valence_band_eV": 4.08, "below_conduction_band_eV": 3.16}], "formation_energy_with_fermi_level_at_valence_band_top_eV": {"+7": -12.1, "+5": -9.58, "+4": -6.48, "+3": -4.09, "+2": -1.09, "0": 4.73, "-1": 8.82}, "formation_energy_with_fermi_level_in_mid_gap_eV": 4.73, "growth_for_these_energies": {"favours_the_defect": "most", "chemical_potentials_from_elements_at_0_K_eV": {"P": 0.0, "O": -4.3}, "in_equilibrium_with": ["solid SiP₂ from the Materials Project", "solid HfP₂ from the Materials Project"]}, "unpaired_electrons": {"+7": 0, "+5": 0, "+3": 0, "+1": 0, "0": 1, "-1": 0}, "capture_of_a_carrier": {"charge_before": -1, "captures": "hole", "zero_phonon_line_eV": 4.08, "relaxation_energy_eV": 0.91, "mean_phonon_energy_meV": 70, "huang_rhys_factor": null, "classical_barrier_to_nonradiative_capture_eV": 2.76, "emission_peak_if_radiative_eV": 3.17, "emission_width_at_300_K_eV": 0.64}}, "bader_charges": {"method": "Bader's partition of r²SCAN's density in our DFT code, on VASP's structures and spins, in units of e. They are usually much smaller than formal charges.", "by_the_cell's_charge": {"+7": {"guest": 3.9, "nearest_neighbours": [{"element": "O", "count": 4, "mean_charge": -1.56}]}, "+5": {"guest": 2.32, "nearest_neighbours": [{"element": "O", "count": 3}]}, "+3": {"guest": 0.87, "nearest_neighbours": [{"element": "O", "count": 2, "mean_charge": -1.58}]}, "+1": {"guest": -0.44, "nearest_neighbours": [{"element": "Si", "count": 1, "mean_charge": 3.21, "in_the_perfect_crystal": 3.32}, {"element": "O", "count": 1, "mean_charge": -1.55}]}, "0": {"guest": -1.13, "nearest_neighbours": [{"element": "Hf", "count": 2, "in_the_perfect_crystal": 2.81}, {"element": "Si", "count": 1, "mean_charge": 3.21, "in_the_perfect_crystal": 3.32}]}, "−1": {"guest": -1.63, "nearest_neighbours": [{"element": "Hf", "count": 2, "mean_charge": 2.61, "in_the_perfect_crystal": 2.81}, {"element": "Si", "count": 1, "mean_charge": 3.18, "in_the_perfect_crystal": 3.32}]}}}, "second_code": {"method": "Our DFT code repeated the stable states in r²SCAN as single points on VASP's structures and spins, with its own PAW files and its own energies of the elements. It then searched each for a lower electronic state, with the spin free and the atoms held. The structures, the band edges, any change in a larger supercell and any hydrogen-like estimate are taken from the first calculation, so those aren't checked.", "levels_above_valence_band": {"(+7/+5)": {"VASP_eV": 1.26, "dft_eV": 1.29, "difference_as_percent_of_the_gap": 0.4}, "(+5/+3)": {"VASP_eV": 2.74, "dft_eV": 2.79, "difference_as_percent_of_the_gap": 0.6}, "(+3/+1)": {"VASP_eV": 2.79, "dft_eV": 2.83, "difference_as_percent_of_the_gap": 0.6}, "(+1/0)": {"VASP_eV": 3.25, "dft_eV": 3.31, "difference_as_percent_of_the_gap": 0.8}, "(0/−1)": {"VASP_eV": 4.08, "dft_eV": 4.07, "difference_as_percent_of_the_gap": -0.2}}, "formation_energy_from_the_elements_in_mid_gap": {"VASP_eV": 9.05, "dft_eV": 9.04, "difference_as_percent": -0.1}, "search_by_charge": {"+7": "It found no state more than 0.05 eV lower.", "+5": "It found no state more than 0.05 eV lower.", "+3": "It found no state more than 0.05 eV lower.", "+1": "It found no state more than 0.05 eV lower.", "0": "It found no state more than 0.05 eV lower.", "−1": "It found no state more than 0.05 eV lower."}}, "g0w0": {"method": "Our DFT code ran G₀W₀ from r²SCAN, without spin–orbit coupling, on the host's own cell, with a k-mesh of 3×3×3, and on the defect's closed shells, with the supercell's 96 sites and one k-point. A closed shell's quasiparticle gives the level with the atoms held, and our own code corrects that for the cell's size, taking its charge as a point. VASP's energy of the relaxation that follows is added where an electron leaves, and subtracted where one arrives. A level that takes several electrons at once is the mean of its steps. These levels weren't converged in the cell's size or checked against measurements, and a d or f level can depend strongly on the functional from which G₀W₀ starts.", "host's_gap_eV": 8.12, "levels": {"(+5/+3)": {"r²SCAN's_level_as_percent_of_HSE06's_gap": 38, "G₀W₀'s_level_above_its_valence_band_eV": 3.11, "as_percent_of_its_gap": 38, "steps": [{"from_charge": 5, "to_charge": 4, "G₀W₀'s_level_with_the_atoms_held_eV": 5.53, "change_in_a_larger_supercell_eV": -0.1}, {"from_charge": 3, "to_charge": 4, "G₀W₀'s_level_with_the_atoms_held_eV": 0.21, "change_in_a_larger_supercell_eV": -0.34}]}, "(+3/+1)": {"r²SCAN's_level_as_percent_of_HSE06's_gap": 38, "G₀W₀'s_level_above_its_valence_band_eV": 3.22, "as_percent_of_its_gap": 40, "steps": [{"from_charge": 3, "to_charge": 2, "G₀W₀'s_level_with_the_atoms_held_eV": 5.25, "change_in_a_larger_supercell_eV": -0.02}, {"from_charge": 1, "to_charge": 2, "G₀W₀'s_level_with_the_atoms_held_eV": 1.78, "r²SCAN's_relaxation_energy_eV": 1.2, "change_in_a_larger_supercell_eV": -0.11}]}, "(+1/0)": {"r²SCAN's_level_as_percent_of_HSE06's_gap": 45, "G₀W₀'s_level_above_its_valence_band_eV": 3.85, "as_percent_of_its_gap": 47, "steps": [{"from_charge": 1, "to_charge": 0, "G₀W₀'s_level_with_the_atoms_held_eV": 6.49, "r²SCAN's_relaxation_energy_eV": 2.58, "change_in_a_larger_supercell_eV": -0.06}]}, "(0/−1)": {"r²SCAN's_level_as_percent_of_HSE06's_gap": 56, "G₀W₀'s_level_above_its_valence_band_eV": 4.51, "as_percent_of_its_gap": 56, "steps": [{"from_charge": -1, "to_charge": 0, "G₀W₀'s_level_with_the_atoms_held_eV": 3.59, "r²SCAN's_relaxation_energy_eV": 0.91, "change_in_a_larger_supercell_eV": 0.01}]}}}}, "HSE06": {"method": {"name": "HSE06 supercell at one k-point, with the atoms relaxed from where r²SCAN left them after a search in PBEsol, and corrected for its size, with r²SCAN's changes of energy in a larger supercell of 252 atoms", "program": "Our DFT code, after the semilocal runs in VASP 6.6.1, with our own scripts for the search, the relaxations and the size correction", "known_error": "As it's run here, 22 levels of single acceptors were 0.12 eV from measured ones on average, or 29% of their mean depth. It gave no value for 2 more, which may be the harder ones. The tests of the method as it's run here weren't blind: the calculation, and our rules for which values count, were refined after results on those cases had been seen, though nothing was fitted to them."}, "values": {"host_band_gap_eV": 7.25, "stable_charges": [7, 5, 3, 1, 0, -1], "transition_levels": [{"charges": "+7/+5", "above_valence_band_eV": 1.42, "below_conduction_band_eV": 5.82}, {"charges": "+5/+3", "above_valence_band_eV": 2.86, "below_conduction_band_eV": 4.38}, {"charges": "+3/+1", "above_valence_band_eV": 2.87, "below_conduction_band_eV": 4.37}, {"charges": "+1/0", "above_valence_band_eV": 3.5, "below_conduction_band_eV": 3.75}, {"charges": "0/-1", "above_valence_band_eV": 4.06, "below_conduction_band_eV": 3.19}], "capture_of_a_carrier": {"charge_before": -1, "captures": "hole", "zero_phonon_line_eV": 4.06, "relaxation_energy_eV": 0.99, "mean_phonon_energy_meV": 71, "huang_rhys_factor": 13.8, "classical_barrier_to_nonradiative_capture_eV": 2.39, "emission_peak_if_radiative_eV": 3.07, "emission_width_at_300_K_eV": 0.67}}}, "DD-RSH-CAM": {"method": {"name": "DD-RSH-CAM supercell at one k-point, with the atoms relaxed from where r²SCAN left them after a search in PBEsol, and corrected for its size, with r²SCAN's changes of energy in a larger supercell of 252 atoms", "program": "Our DFT code, after the semilocal runs in VASP 6.6.1, with our own scripts for the search, the relaxations and the size correction", "known_error": "As it's run here, 20 levels of single acceptors were 0.53 eV from measured ones on average, or 122% of their mean depth, and mostly too deep. We count that as a miss. It gave no value for 4 more, which may be the harder ones. The tests of the method as it's run here weren't blind: the calculation, and our rules for which values count, were refined after results on those cases had been seen, though nothing was fitted to them."}, "values": {"host_band_gap_eV": 8.89, "stable_charges": [7, 5, 1, 0, -1], "further_charges_may_be_stable": true, "transition_levels": [{"charges": "+7/+5", "above_valence_band_eV": 2.64, "below_conduction_band_eV": 6.25}, {"charges": "+5/+1", "above_valence_band_eV": 3.98, "below_conduction_band_eV": 4.92}, {"charges": "+1/0", "above_valence_band_eV": 4.53, "below_conduction_band_eV": 4.37}, {"charges": "0/-1", "above_valence_band_eV": 5.17, "below_conduction_band_eV": 3.72}], "capture_of_a_carrier": {"charge_before": -1, "captures": "hole", "zero_phonon_line_eV": 5.17, "relaxation_energy_eV": 0.99, "mean_phonon_energy_meV": 73, "huang_rhys_factor": 13.6, "classical_barrier_to_nonradiative_capture_eV": 4.4, "emission_peak_if_radiative_eV": 4.18, "emission_width_at_300_K_eV": 0.67}}}}, "formation_energy_from_the_elements_in_mid_gap": {"about": "The guest comes from its element at 0 K, and any atom that it replaces returns to its own, so no compound limits their chemical potentials. The Fermi level is in the middle of HSE06's gap, and each method has its own lowest charge there. The elements have r²SCAN's structures and magnetic orders in each method, but for weak moments and moves worth under 0.05 eV, and any change that r²SCAN found in a larger supercell is added in each. Unless it's noted otherwise, the r²SCAN and rev-vdW-DF2 values are VASP's, shifted by our DFT code's difference from it on single points in r²SCAN. The HSE06 value comes from the same code and supercells as its levels, with no dispersion forces. The rev-vdW-DF2 value comes from single points in VASP on r²SCAN's structures and spins, at each charge within 0.5 eV of the lowest in r²SCAN. HSE06's and rev-vdW-DF2's formation energies haven't been checked against measurements.", "r²SCAN": {"program": "VASP, shifted towards our DFT code", "charge": 0, "energy_eV": 9.04}, "HSE06": {"program": "our DFT code", "charge": 0, "energy_eV": 8.93, "by_charge_with_fermi_level_at_valence_band_top_eV": {"+7": -8.87, "+5": -6.03, "+3": -0.3, "+1": 5.44, "0": 8.93, "−1": 12.99}}, "rev-vdW-DF2": {"program": "VASP, shifted towards our DFT code", "charge": 0, "energy_eV": 9.07}, "agreement": {"on_the_sign": "they agree", "spread_eV": 0.14, "spread_as_percent_of_the_mean_size": 2}}, "explaining_quantities": {"about": "These are for the first supercell, and the charges that came out stable, except those whose energy is only an estimate. Each functional relaxes from the last one's structure, and stops once it's predicted to gain under 8 meV more (16 in r²SCAN, after its first step), so distances may be a few hundredths of an Å off its own minimum, or still the last one's. One k-point can split bonds that should be equal, by as much as 6% for a soft centre in a narrow gap, and so a splitting of that size doesn't show a real distortion. A guest's move off its site may be false too. Orbitals are Kohn–Sham ones at the supercell's one k-point, which misses the band edges, and count from that functional's own valence-band top with no correction for the cell's charge, so they aren't transition levels. The nearest atoms needn't all be bonded.", "host_band_edges_on_r²SCAN's_structure_with_the_mean_potentials_aligned": {"r²SCAN": {"valence_band_top_eV": 0.0, "conduction_band_bottom_eV": 5.95}, "HSE06": {"valence_band_top_eV": -0.82, "conduction_band_bottom_eV": 6.43}}, "host_static_permittivity_in_r²SCAN_principal_values": [11.6, 11.6, 11.6], "r²SCAN": {"moments_and_shares": "within VASP's atomic spheres", "nearest_atoms_of_the_replaced_atom_Å": {"Si": [1.63]}, "by_charge": {"+7": {"nearest_atoms_Å": {"O": [1.58, 1.62]}, "guest_off_its_site_Å": 1.46, "largest_move_of_a_host_atom_Å": 2.81, "the_cell's_moment_μB": 0, "highest_filled_orbital": {"eV": -0.08, "percent_on_the_guest": 0}, "lowest_empty_orbital": {"eV": 4.77, "percent_on_the_guest": 0}}, "+5": {"nearest_atoms_Å": {"O": [1.65, 1.73]}, "guest_off_its_site_Å": 1.38, "largest_move_of_a_host_atom_Å": 2.31, "the_cell's_moment_μB": 0, "highest_filled_orbital": {"eV": -0.04, "percent_on_the_guest": 1}, "lowest_empty_orbital": {"eV": 4.83, "percent_on_the_guest": 27}}, "+3": {"nearest_atoms_Å": {"O": [1.69]}, "guest_off_its_site_Å": 1.25, "largest_move_of_a_host_atom_Å": 0.6, "the_cell's_moment_μB": 0, "highest_filled_orbital": {"eV": 0.89, "percent_on_the_guest": 28}, "lowest_empty_orbital": {"eV": 4.01, "percent_on_the_guest": 31}}, "+1": {"nearest_atoms_Å": {"O": [1.76], "Si": [2.08]}, "guest_off_its_site_Å": 0.7, "largest_move_of_a_host_atom_Å": 0.63, "the_cell's_moment_μB": 0, "highest_filled_orbital": {"eV": 1.77, "percent_on_the_guest": 41}, "lowest_empty_orbital": {"eV": 4.67, "percent_on_the_guest": 25}}, "0": {"nearest_atoms_Å": {"Si": [2.05], "Hf": [2.36, 2.5]}, "guest_off_its_site_Å": 0.14, "largest_move_of_a_host_atom_Å": 0.4, "the_cell's_moment_μB": 1, "moment_on_the_guest_μB": 0.38, "highest_filled_orbital": {"eV": 1.84, "percent_on_the_guest": 38}, "lowest_empty_orbital": {"eV": 3.39, "percent_on_the_guest": 54}}, "-1": {"nearest_atoms_Å": {"Si": [1.99], "Hf": [2.36, 2.47]}, "guest_off_its_site_Å": 0.47, "largest_move_of_a_host_atom_Å": 0.42, "the_cell's_moment_μB": 0, "highest_filled_orbital": {"eV": 2.87, "percent_on_the_guest": 51}, "lowest_empty_orbital": {"eV": 5.97, "percent_on_the_guest": 0}}}}, "HSE06": {"moments_and_shares": "Hirshfeld's and Voronoi's, in our DFT code", "nearest_atoms_of_the_replaced_atom_Å": {"Si": [1.62]}, "by_charge": {"+7": {"nearest_atoms_Å": {"O": [1.51, 1.58, 1.61]}, "guest_off_its_site_Å": 1.46, "largest_move_of_a_host_atom_Å": 2.81, "the_cell's_moment_μB": 0, "highest_filled_orbital": {"eV": -0.06, "percent_on_the_guest": 0}, "lowest_empty_orbital": {"eV": 6.06, "percent_on_the_guest": 0}}, "+5": {"nearest_atoms_Å": {"O": [1.64]}, "guest_off_its_site_Å": 1.38, "largest_move_of_a_host_atom_Å": 2.32, "the_cell's_moment_μB": 0, "highest_filled_orbital": {"eV": 0.03, "percent_on_the_guest": 26}, "lowest_empty_orbital": {"eV": 6.07, "percent_on_the_guest": 35}}, "+3": {"guest_off_its_site_Å": 1.26, "largest_move_of_a_host_atom_Å": 0.61, "the_cell's_moment_μB": 0, "highest_filled_orbital": {"eV": 1.19, "percent_on_the_guest": 36}, "lowest_empty_orbital": {"eV": 5.3, "percent_on_the_guest": 40}}, "+1": {"nearest_atoms_Å": {"O": [1.74], "Si": [2.09]}, "guest_off_its_site_Å": 0.71, "largest_move_of_a_host_atom_Å": 0.64, "the_cell's_moment_μB": 0, "highest_filled_orbital": {"eV": 2.2, "percent_on_the_guest": 50}, "lowest_empty_orbital": {"eV": 6.0, "percent_on_the_guest": 33}}, "0": {"nearest_atoms_Å": {"Si": [2.03], "Hf": [2.39, 2.5]}, "guest_off_its_site_Å": 0.13, "largest_move_of_a_host_atom_Å": 0.41, "the_cell's_moment_μB": 1, "moment_on_the_guest_μB": 0.64, "highest_filled_orbital": {"eV": 2.23, "percent_on_the_guest": 50}, "lowest_empty_orbital": {"eV": 4.54, "percent_on_the_guest": 58}}, "-1": {"nearest_atoms_Å": {"Si": [1.99], "Hf": [2.33, 2.47]}, "guest_off_its_site_Å": 0.47, "largest_move_of_a_host_atom_Å": 0.41, "the_cell's_moment_μB": 0, "highest_filled_orbital": {"eV": 3.25, "percent_on_the_guest": 56}, "lowest_empty_orbital": {"eV": 7.22, "percent_on_the_guest": 2}}}}, "DD-RSH-CAM": {"moments_and_shares": "Hirshfeld's and Voronoi's, in our DFT code", "nearest_atoms_of_the_replaced_atom_Å": {"Si": [1.61]}, "by_charge": {"+7": {"nearest_atoms_Å": {"O": [1.56, 1.59]}, "guest_off_its_site_Å": 1.45, "largest_move_of_a_host_atom_Å": 2.81, "the_cell's_moment_μB": 0, "highest_filled_orbital": {"eV": -0.05, "percent_on_the_guest": 0}, "lowest_empty_orbital": {"eV": 7.66, "percent_on_the_guest": 0}}, "+5": {"nearest_atoms_Å": {"O": [1.62, 1.71]}, "guest_off_its_site_Å": 1.41, "largest_move_of_a_host_atom_Å": 2.33, "the_cell's_moment_μB": 0, "highest_filled_orbital": {"eV": 0.39, "percent_on_the_guest": 41}, "lowest_empty_orbital": {"eV": 7.81, "percent_on_the_guest": 33}}, "+1": {"nearest_atoms_Å": {"O": [1.73], "Si": [2.09]}, "guest_off_its_site_Å": 0.71, "largest_move_of_a_host_atom_Å": 0.65, "the_cell's_moment_μB": 0, "highest_filled_orbital": {"eV": 2.64, "percent_on_the_guest": 52}, "lowest_empty_orbital": {"eV": 7.64, "percent_on_the_guest": 32}}, "0": {"nearest_atoms_Å": {"Si": [2.05], "Hf": [2.39, 2.5]}, "guest_off_its_site_Å": 0.13, "largest_move_of_a_host_atom_Å": 0.43, "the_cell's_moment_μB": 1, "moment_on_the_guest_μB": 0.66, "highest_filled_orbital": {"percent_on_the_guest": 52}, "lowest_empty_orbital": {"eV": 6.14, "percent_on_the_guest": 58}}, "-1": {"nearest_atoms_Å": {"Si": [2.0], "Hf": [2.35, 2.47]}, "guest_off_its_site_Å": 0.42, "largest_move_of_a_host_atom_Å": 0.4, "the_cell's_moment_μB": 0, "highest_filled_orbital": {"eV": 3.85, "percent_on_the_guest": 58}, "lowest_empty_orbital": {"eV": 8.87, "percent_on_the_guest": 1}}}}}, "structure": {"host": {"relaxed_in": "r²SCAN", "relaxed_by": "our DFT code", "origin_choice": 2, "cell": {"a": 6.581, "c": 5.971}, "sites": [["Hf", "4a", 0, 0.75, 0.125], ["Si", "4b", 0, 0.25, 0.375], ["O", "16h", 0, 0.0654, 0.1948]], "starting_structure": "a measured one from the Crystallography Open Database"}, "defect_in_r²SCAN": {"supercell_vectors_Å": [[6.581, -6.581, 5.971], [6.581, 6.581, 5.971], [-6.581, -6.581, 5.971]], "the_16_nearest_atoms_from_the_guest_by_charge_Å": {"+7": [["O", -0.63, -0.04, 1.35], ["O", 0.77, -1.19, -0.51], ["O", 0.9, 1.3, -0.12], ["O", -1.0, 0.22, -1.25], ["O", 2.07, -0.01, 1.72], ["Si", -2.69, 0.1, -0.86], ["Hf", 0.84, 0.02, -2.73], ["Si", 2.1, 1.54, 1.23], ["O", -2.74, -1.17, 0.12], ["O", -2.84, 1.33, 0.17], ["O", 0.92, 1.95, 2.55], ["Hf", -2.72, 0.05, 2.02], ["O", 2.74, 0.05, -2.1], ["Hf", 0.8, -3.29, -1.09], ["O", 0.62, 2.13, -2.78], ["Hf", 0.73, -0.06, 3.48]], "+5": [["O", -1.08, 0.11, 1.1], ["O", 0.34, 1.54, -0.48], ["O", 1.32, 0.17, 1.11], ["Si", 1.56, 1.88, 0.83], ["O", 0.35, 2.17, 2.13], ["O", -1.9, 0.27, -2.42], ["Hf", 0.06, 0.16, 3.11], ["Hf", 0.06, 0.27, -3.11], ["O", 2.01, 0.21, -2.44], ["O", 0.08, -1.83, 2.65], ["O", -1.14, -3.0, 0.43], ["O", 1.26, -2.97, 0.46], ["O", 2.96, 1.55, -0.27], ["O", -3.21, -0.98, -0.35], ["Si", 0.06, -3.04, 1.55], ["Hf", 0.05, -3.16, -1.41]], "+3": [["O", -1.64, 0.32, 0.01], ["O", -0.18, -1.28, 1.09], ["Si", 0.96, 1.84, 0.8], ["O", -0.99, -1.92, -1.29], ["Hf", 1.19, -1.93, -1.11], ["O", -0.89, 1.67, -1.99], ["O", -0.2, 2.0, 1.91], ["Si", -2.12, 1.69, -0.95], ["O", 2.22, -1.61, 0.91], ["Si", 1.16, -1.58, 2.12], ["O", 1.1, 2.72, -0.53], ["O", 1.1, -0.47, -2.8], ["Hf", -2.35, -1.84, 0.6], ["Hf", 1.14, 1.69, -2.55], ["O", 2.26, 1.65, 1.7], ["O", -2.27, -0.43, 2.44]], "+1": [["O", -1.09, 0.89, -1.05], ["Si", 0.64, 1.56, 1.23], ["Hf", 0.73, -2.28, -0.53], ["Hf", 0.86, 1.27, -2.0], ["O", 0.73, -0.87, -2.39], ["O", 0.82, 2.59, 0.01], ["O", -1.39, -2.21, -0.86], ["O", -2.72, -0.03, 0.74], ["O", -0.57, -2.31, 1.54], ["Si", -2.6, 1.16, -0.33], ["O", -0.55, 1.62, 2.34], ["O", 1.86, -2.02, 1.42], ["O", 1.89, 1.29, 2.19], ["Si", 0.67, -2.08, 2.55], ["O", 2.82, 1.2, -1.52], ["Hf", -2.6, -2.13, 1.09]], "0": [["Si", 0.04, 1.67, 1.18], ["Hf", 0.05, -2.28, -0.6], ["Hf", 0.04, 1.35, -2.11], ["O", 0.05, -0.8, -2.49], ["O", 0.05, 2.7, -0.05], ["O", -1.2, -2.17, 1.43], ["O", 1.28, -2.15, 1.42], ["O", -2.03, 1.37, -1.62], ["O", 2.11, 1.35, -1.61], ["O", -1.2, 1.62, 2.21], ["O", 1.28, 1.6, 2.21], ["O", -2.02, -2.05, -0.93], ["O", 2.11, -2.04, -0.93], ["Si", 0.04, -2.01, 2.46], ["O", -3.16, 0.1, 0.57], ["O", 3.24, 0.1, 0.58]], "-1": [["Si", -0.44, 1.57, 1.14], ["Hf", -0.51, -2.22, -0.6], ["Hf", -0.43, 1.31, -2.05], ["O", -0.49, -0.81, -2.5], ["O", -0.55, 2.69, -0.03], ["O", 1.71, 1.48, -1.69], ["O", 0.82, -2.27, 1.48], ["O", 1.63, -2.18, -0.93], ["O", 0.76, 1.67, 2.26], ["O", 2.91, 0.09, 0.56], ["O", -1.67, -2.11, 1.39], ["O", -1.68, 1.5, 2.19], ["Si", 2.84, 1.31, -0.52], ["Si", -0.44, -2.02, 2.45], ["O", -2.52, 1.31, -1.61], ["O", -2.55, -2.03, -0.93]]}}}, "notes": {"on all the methods": ["Charges from +7 to −1 were calculated, in a supercell of 96 atoms whose images lie 11.1 Å apart. There, at one mean-value k-point, away from Γ, VASP relaxed 148 defect structures with PBEsol, and then, with r²SCAN, the best at each charge that the defect held. A relaxation stops, often at its first step in the second functional, once it is predicted to gain under 4 meV more in the first or 8 meV in the second (16 after its first step), and that gain is counted. One that runs out of steps may have up to 50 meV left. The size correction (after Kumagai and Oba) uses a static permittivity of 11.6. Of the structures in PBEsol, 80 began from random distortions, at charges of +7, +5, +4, +3, +2, +1, 0 and −1, and eleven of these came to no usable end. Where PBEsol left other forms near the best there, the lowest few were relaxed in r²SCAN too. Last, 17 in PBEsol began from the best structure of a nearby charge. That stage found no clearly lower state that is counted. Since the first supercell's size can decide between close structures, one more of them, at a charge of −1, was relaxed in r²SCAN in a larger one too. No clearly lower state came of that.", "Only the nearest neighbours are listed, so longer bonds may be left out.", "Every value leaves out spin–orbit coupling, which in r²SCAN hardly changes the host's gap.", "The host was relaxed with its symmetry kept. On a coarser k-mesh that both codes took, VASP's gap with the supercell's PAW files differs from our DFT code's in HSE06 by −0.108 eV (−1.5%), and in DD-RSH-CAM by −0.195 eV (−2.2%). The conduction-band bottom is set by our DFT code's gap, so depths below it from VASP's cells would change by as much against VASP's own.", "DD-RSH-CAM's share of exact exchange comes from the electronic permittivity in r²SCAN, and wasn't made self-consistent.", "The search can still miss a lower structure. In 91 settled defects of a random sample, twelve further random starting structures at each charge that they held lowered the least energy at some Fermi level by over 0.1 eV in 11, in r²SCAN's first supercell. The median of those falls was 0.4 eV (17% of the gap), and the largest 1.9 eV. Counting unstable charges too, 27 of 424 states fell by over 0.1 eV. This record's values include no such further random structures.", "To scale any error here, 0.1 eV is 1.4% of this crystal's gap in HSE06. The tests and other runs of ours that the methods' notes cite mostly used earlier builds of the programs."], "on r²SCAN": ["Aligned by the mean electrostatic potential, HSE06's valence-band top lies 0.82 eV below r²SCAN's, and its conduction-band bottom 0.48 eV above r²SCAN's, whose gap is 5.95 eV with the supercell's settings. Unless it is said below, a deep level stays put while those edges move, so its depth changes by that edge's shift.", "With r²SCAN, VASP also relaxed the states that are stable or nearly so in a larger supercell, of 252 atoms whose images lie 14.5 Å apart, and corrected them likewise. That changed their energies by −0.02 eV at +7, +0.14 eV at +6, +0.49 eV at +5, +0.38 eV at +4, +0.04 eV at +3, +0.02 eV at +2, −0.09 eV at +1, −0.15 eV at 0 and −0.14 eV at −1. The results include those changes, while the structures and the relaxation that follows a capture are the first cell's. Any other charge takes the change of the nearest one that was repeated. Counting from the valence-band top, the first cell alone gave (+7/+5) at 1.01 eV; (+5/+1) at 2.91 eV; (+1/0) at 3.31 eV; (0/−1) at 4.08 eV. A still larger cell might move (+7/+5), (+5/+3) and the formation energy by up to as much again, either way.", "The level (+7/+5) takes more than one electron at once (negative U), and there the charge +6 lies 2.26 eV higher. The level (+5/+3) takes more than one electron at once (negative U), and there the charge +4 lies 0.35 eV higher. The level (+3/+1) takes more than one electron at once (negative U), and there the charge +2 lies 0.22 eV higher.", "At a charge of −1, it has 1 Si at 1.99 Å and 2 Hf at 2.36 to 2.47 Å, where O had 1 Si at 1.62 Å and 2 Hf at 2.12 to 2.26 Å, and lies 0.5 Å off the site. At a charge of 0, with one unpaired electron and 64% of the atoms' spin on one P, it has 1 Si at 2.05 Å and 2 Hf at 2.36 to 2.50 Å, where O had 1 Si at 1.62 Å and 2 Hf at 2.12 to 2.26 Å. At a charge of +1, it has 1 O at 1.76 Å and 1 Si at 2.08 Å, where O had 1 Si at 1.62 Å and 2 Hf at 2.12 to 2.26 Å (of which 2 Hf are now 2.45 to 2.52 Å away), and lies 0.7 Å off the site. At a charge of +3, it has 2 O at 1.68 Å, where O had 1 Si at 1.62 Å and 2 Hf at 2.12 to 2.26 Å (of which 2 Hf are now 2.52 to 3.26 Å away and 1 Si is now 2.22 Å away), and lies 1.3 Å off the site.", "At a charge of −1 the defect can capture a hole from the valence-band top, which frees 4.08 eV. The atoms then move, by 3.8 amu^½ Å in mass-weighted distance, and give 0.91 eV to phonons, so the emission peaks at 3.17 eV. Of that relaxation, 0.36 eV is the correction for the cell's size, mostly for the ions' polarisation beyond it. The motion and its forces are only those within the cell. By the forces that set off that motion, the phonons' mean energy is 70 meV. That makes the band 0.60 eV wide at half its height in the cold, and 0.64 eV at 300 K. The two states' parabolas cross 2.8 eV up, which is the classical barrier to capture without light. Any error in HSE06's gap passes into these energies. Stiff modes rule the phonons' mean energy, and far softer ones the atoms' motion, so that Huang–Rhys factor can't be trusted. The hole is taken from its band's edge, though by this method it first traps itself in this crystal, by 0.36 eV, which would lower the zero-phonon line by as much. In our tests of an earlier version of this method in GaN, emission peaks were 0.15 to 0.9 eV too low, or 4 to 26% of its gap.", "At a charge of +7 the correction for the cell's size is 6.9 eV. It takes the charge as a point, and hasn't been tested here at so high a charge, so what rests on that state is less sure than usual.", "With the Fermi level at the valence-band top, the formation energy is −8.57 eV at a charge of +6. By these runs that charge is never stable.", "O₂ is taken as no richer than at 1000 K and 1 bar, and all else is at 0 K. With the Fermi level less than 1.92 eV above the valence-band top its energy is below zero, so it would form until it had pushed the Fermi level back.", "The size correction reaches 6.9 eV in the first supercell, so the energy at a charge of +7, +5, +4 and +3 is less sure. Its structure at a charge of +7 isn't described here, and may differ by bonds that are broken or made. HSE06 often makes so wide a gap too narrow, by a few tenths of an eV or, in the widest, by over 2 eV, so levels may lie further from one edge or both than is given, and one just inside the true gap may be missed. The edges' error also passes into the formation energies of charged states, and of those with a shallow or localised carrier.", "The chemical potentials rest on energies at 0 K in r²SCAN, by our DFT code, of the elements, the host and any competing phases, each relaxed within its symmetry and searched for lower magnetic states in small cells. Those phases were picked from lists of known and predicted crystals by earlier calculations and learned potentials' estimates, so one may have been missed. Unmeasured cells that seem to be only the host with a little of the guest weren't counted.", "The formation energy depends only on the difference between the two chemical potentials, and other pairs may give the same."], "on HSE06": ["Our DFT code then relaxed the perfect cell and nine of the defect's structures in HSE06, on the same lattice. The perfect cell's atoms moved by up to 0.01 Å, which gained 0.07 eV, and the defect's structures were given the same moves beforehand. The valence-band top and the gap of 7.24 eV are HSE06's by our DFT code for the crystal's own cell, whose atoms were relaxed likewise, but on a k-mesh and with its symmetry kept. That hardly changed the gap.", "At each structure's end our DFT code searched for a lower electronic state, with the net spin free. The atoms were held in that search, so it can miss a state that is lower only once they have moved. For the states that count it found none more than 0.03 eV lower.", "With r²SCAN, VASP also relaxed the states that are stable or nearly so in a larger supercell, of 252 atoms whose images lie 14.5 Å apart, and corrected them likewise. That changed their energies by −0.02 eV at +7, +0.14 eV at +6, +0.49 eV at +5, +0.38 eV at +4, +0.04 eV at +3, +0.02 eV at +2, −0.09 eV at +1, −0.15 eV at 0 and −0.14 eV at −1. HSE06 wasn't run in that cell, and its energies at those charges are given the same changes. A still larger cell might move a level by up to as much again, either way. Any other charge takes the change of the nearest one that was repeated.", "As the Fermi level rises through the gap, the defect's charge goes from +7 to +5, then +3, then +1, then 0, then −1. (+7/+5) lies 1.42 eV above the valence-band top and 5.82 eV below the conduction-band bottom. It takes more than one electron at once (negative U), and there the charge +6 lies 2.19 eV higher. (+5/+3) lies 2.86 eV above the valence-band top and 4.38 eV below the conduction-band bottom. It takes more than one electron at once (negative U), and there the charge +4 lies 0.40 eV higher. (+3/+1) lies 2.87 eV above the valence-band top and 4.37 eV below the conduction-band bottom. It takes more than one electron at once (negative U), and there the charge +2 lies 0.32 eV higher. (+1/0) lies 3.50 eV above the valence-band top and 3.75 eV below the conduction-band bottom. (0/−1) lies 4.06 eV above the valence-band top and 3.19 eV below the conduction-band bottom.", "Counting from the valence-band top, the study from r²SCAN's energies, in the same gap, has (+7/+5) at 1.26 eV; (+5/+3) at 2.74 eV; (+3/+1) at 2.79 eV; (+1/0) at 3.25 eV; (0/−1) at 4.08 eV.", "At a charge of −1, it has 1 Si at 1.99 Å and 2 Hf at 2.33 to 2.47 Å, where O had 1 Si at 1.62 Å and 2 Hf at 2.12 to 2.26 Å, and lies 0.5 Å off the site. At a charge of 0, with one unpaired electron and 64% of the atoms' spin on one P, it has 1 Si at 2.03 Å and 2 Hf at 2.39 to 2.50 Å, where O had 1 Si at 1.62 Å and 2 Hf at 2.12 to 2.26 Å. At a charge of +1, it has 1 O at 1.74 Å and 1 Si at 2.09 Å, where O had 1 Si at 1.62 Å and 2 Hf at 2.12 to 2.26 Å (of which 2 Hf are now 2.46 to 2.54 Å away), and lies 0.7 Å off the site.", "The defect's own relaxation in HSE06 gained 0.03 eV at +7, 0.03 eV at +6, 0.02 eV at +5, 0.02 eV at +4, 0.03 eV at +3, 0.02 eV at +2, 0.03 eV at +1, 0.02 eV at 0 and 0.03 eV at −1.", "At a charge of −1 the defect can capture a hole from the valence-band top, which frees 4.06 eV. The atoms then move, by 3.8 amu^½ Å in mass-weighted distance, and give 0.99 eV to phonons, so the emission peaks at 3.07 eV. Of that relaxation, 0.36 eV is the correction for the cell's size, mostly for the ions' polarisation beyond it. The motion and its forces are only those within the cell. By the forces that set off that motion, the phonons' mean energy is 71 meV, and so the Huang–Rhys factor is 14. That makes the band 0.62 eV wide at half its height in the cold, and 0.67 eV at 300 K. The two states' parabolas cross 2.4 eV up, which is the classical barrier to capture without light. Any error in HSE06's gap passes into these energies. Stiff modes rule the phonons' mean energy, so the Huang–Rhys factor is a lower bound. This hybrid's light, as it's calculated here, wasn't checked against measurement.", "At a charge of +7 the correction for the cell's size is 5.8 eV. It takes the charge as a point, and hasn't been tested here at so high a charge, so what rests on that state is less sure than usual.", "HSE06 often makes so wide a gap too narrow, by a few tenths of an eV or, in the widest, by over 2 eV, so levels may lie further from one edge or both than is given, and one just inside the true gap may be missed."], "on DD-RSH-CAM": ["Our DFT code then relaxed the perfect cell and nine of the defect's structures in DD-RSH-CAM, on the same lattice. The perfect cell's atoms moved by up to 0.01 Å, which gained 0.30 eV, and the defect's structures were given the same moves beforehand. The valence-band top and the gap of 8.89 eV are DD-RSH-CAM's by our DFT code for the crystal's own cell, whose atoms were relaxed likewise, but on a k-mesh and with its symmetry kept. That narrowed the gap by 0.03 eV. DD-RSH-CAM's share of exact exchange falls from 100% at short range to 27% at long range, which is the inverse of the crystal's electronic permittivity, and is half way between at 0.3 Å. Where a band edge is made of d levels whose shell isn't full, DD-RSH-CAM's gap can be far too wide: by 1 to 3 eV in the monoxides from MnO to NiO (Liu et al., 2020, J. Phys.: Condens. Matter 32, 015502). In our tests it is 0.7 eV too wide in TiO₂, whose shell is empty, and in LiCoO₂, whose cobalt has no moment, it is 6.5 eV where HSE06 gives 4.2.", "At each structure's end our DFT code searched for a lower electronic state, with the net spin free. The atoms were held in that search, so it can miss a state that is lower only once they have moved. For the states that count it found none more than 0.03 eV lower.", "With r²SCAN, VASP also relaxed the states that are stable or nearly so in a larger supercell, of 252 atoms whose images lie 14.5 Å apart, and corrected them likewise. That changed their energies by −0.02 eV at +7, +0.14 eV at +6, +0.49 eV at +5, +0.38 eV at +4, +0.04 eV at +3, +0.02 eV at +2, −0.09 eV at +1, −0.15 eV at 0 and −0.14 eV at −1. DD-RSH-CAM wasn't run in that cell, and its energies at those charges are given the same changes. A still larger cell might move a level by up to as much again, either way. Any other charge takes the change of the nearest one that was repeated.", "As the Fermi level rises through the gap, the defect's charge goes from +7 to +5, then +1, then 0, then −1. (+7/+5) lies 2.64 eV above the valence-band top and 6.25 eV below the conduction-band bottom. It takes more than one electron at once (negative U), and there the charge +6 lies 2.06 eV higher. (+5/+1) lies 3.98 eV above the valence-band top and 4.92 eV below the conduction-band bottom. It takes more than one electron at once (negative U), and there the charge +4 lies 0.42 eV higher, +3 lies 0.05 eV higher and +2 lies 0.42 eV higher. (+1/0) lies 4.53 eV above the valence-band top and 4.37 eV below the conduction-band bottom. (0/−1) lies 5.17 eV above the valence-band top and 3.72 eV below the conduction-band bottom.", "Counting from the valence-band top, the study from r²SCAN's energies, in HSE06's gap of 7.2 eV, has (+7/+5) at 1.26 eV; (+5/+3) at 2.74 eV; (+3/+1) at 2.79 eV; (+1/0) at 3.25 eV; (0/−1) at 4.08 eV. That puts (+7/+5) 5.98 eV, (+5/+3) 4.50 eV, (+3/+1) 4.46 eV, (+1/0) 3.99 eV and (0/−1) 3.16 eV below HSE06's conduction-band bottom.", "At a charge of −1, it has 1 Si at 2.00 Å and 2 Hf at 2.35 to 2.47 Å, where O had 1 Si at 1.61 Å and 2 Hf at 2.13 to 2.26 Å, and lies 0.4 Å off the site. At a charge of 0, with one unpaired electron and 66% of the atoms' spin on one P, it has 1 Si at 2.05 Å and 2 Hf at 2.39 to 2.50 Å, where O had 1 Si at 1.61 Å and 2 Hf at 2.13 to 2.26 Å. At a charge of +1, it has 1 O at 1.73 Å and 1 Si at 2.09 Å, where O had 1 Si at 1.61 Å and 2 Hf at 2.13 to 2.26 Å (of which 2 Hf are now 2.47 to 2.54 Å away), and lies 0.7 Å off the site.", "At a charge of +3 it can rearrange, but the best such structure that was found misses being stable by 0.05 eV where it comes nearest: it has 2 O at 1.65 Å, where O had 1 Si at 1.61 Å and 2 Hf at 2.13 to 2.26 Å (of which 2 Hf are now 2.54 to 3.29 Å away and 1 Si is now 2.22 Å away), and lies 1.3 Å off the site.", "The defect's own relaxation in DD-RSH-CAM gained 0.13 eV at +7, 0.13 eV at +6, 0.07 eV at +5, 0.06 eV at +4, 0.06 eV at +3, 0.04 eV at +2, 0.04 eV at +1, 0.03 eV at 0 and 0.03 eV at −1.", "At a charge of −1 the defect can capture a hole from the valence-band top, which frees 5.17 eV. The atoms then move, by 3.4 amu^½ Å in mass-weighted distance, and give 0.99 eV to phonons, so the emission peaks at 4.18 eV. Of that relaxation, 0.37 eV is the correction for the cell's size, mostly for the ions' polarisation beyond it. The motion and its forces are only those within the cell. By the forces that set off that motion, the phonons' mean energy is 73 meV, and so the Huang–Rhys factor is 14. That makes the band 0.63 eV wide at half its height in the cold, and 0.67 eV at 300 K. The two states' parabolas cross 4.4 eV up, which is the classical barrier to capture without light. Any error in DD-RSH-CAM's gap passes into these energies. Stiff modes rule the phonons' mean energy, so the Huang–Rhys factor is a lower bound. This hybrid's light, as it's calculated here, wasn't checked against measurement.", "At a charge of +7 the correction for the cell's size is 5.8 eV. It takes the charge as a point, and hasn't been tested here at so high a charge, so what rests on that state is less sure than usual."]}, "run_times": ["HSE06 single point, with a search for lower states, in our DFT code, 2 runs (96 atoms): 658 to 1,090 s each on 8 vCPUs (AMD EPYC, Intel Xeon).", "HSE06 relaxation, with a search for lower states, in our DFT code, 10 runs (96 atoms): 410 to 2,523 s each on 8 vCPUs (AMD EPYC, Intel Xeon).", "HSE06 band edges of the host in our DFT code (12 atoms): 18 s on 16 vCPUs (AMD EPYC).", "HSE06 relaxation of the host's own cell in our DFT code (12 atoms): 39 s on 8 vCPUs (AMD EPYC).", "HSE06 band edges of the host in our DFT code (12 atoms): 88 s on 8 vCPUs (Intel Xeon).", "DD-RSH-CAM single point, with a search for lower states, in our DFT code, 2 runs (96 atoms): 839 to 4,404 s each on 8 vCPUs (AMD EPYC, Intel Xeon).", "DD-RSH-CAM relaxation, with a search for lower states, in our DFT code, 10 runs (96 atoms): 620 to 5,758 s each on 8 vCPUs (AMD EPYC, Intel Xeon).", "DD-RSH-CAM band edges of the host in our DFT code (12 atoms): 33 s on 16 vCPUs (AMD EPYC).", "DD-RSH-CAM relaxation of the host's own cell in our DFT code (12 atoms): 637 s on 8 vCPUs (Intel Xeon).", "DD-RSH-CAM band edges of the host in our DFT code (12 atoms): 148 s on 8 vCPUs (Intel Xeon).", "HSE06 single point of a reference in our DFT code, 2 runs (2 to 4 atoms): 10 to 20 s each on 8 vCPUs (AMD EPYC).", "r²SCAN single point, with a search for lower states, in our DFT code, 7 runs (96 atoms): 58 to 638 s each on 8 vCPUs (AMD EPYC, Intel Xeon).", "r²SCAN single point of a reference in our DFT code, 2 runs (2 to 4 atoms): 3 to 9 s each on 8 vCPUs (AMD EPYC).", "G₀W₀ of the host in our DFT code (12 atoms): 10 s on 16 vCPUs (AMD EPYC).", "G₀W₀ of a doped supercell in our DFT code, 4 runs (96 atoms): 174 to 178 s each on 16 vCPUs (Intel Xeon)."]}